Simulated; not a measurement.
{"formula": "Ag3VO4", "space_group": "I-42m", "property": "piezoelectric response", "method": {"name": "r²SCAN, from the Berry phases and stresses of strained cells, the Born charges and the vibrations at Γ, at 0 K", "program": "dft", "known_error": "In our tests of r²SCAN on three crystals like wurtzite, d₃₃ was 2 to 20% from the measured one, and a soft crystal's coefficients, or those whose electrons' and atoms' parts largely cancel, can be much further off."}, "notes": ["The remaining notes are on the crystal's structure and ground state.", "A real form can lie above another if it is made at high pressure or temperature. DFT can also misrank two forms, as r²SCAN puts rutile above anatase, and hcp Co above bcc.", "r²SCAN puts Cu's and Ag's filled d levels too high, so such a compound's gap is typically 0.8 to 1.5 eV too narrow, and can close."], "caution": "The crystal's structure or ground state is in some doubt; see the notes after the results.", "values": {"largest_longitudinal_e_C_per_m2": null, "largest_longitudinal_d_pC_per_N": null, "largest_shear_d_pC_per_N": null, "size_of_hydrostatic_d_pC_per_N": null, "largest_longitudinal_g_mV_m_per_N": null, "largest_thickness_coupling_k2_percent": null, "largest_shear_thickness_coupling_k2_percent": null, "largest_clamped_film_e31f_C_per_m2": null, "largest_harvesting_figure_GPa": null, "e_C_per_m2": null, "d_pC_per_N": null}, "structure": {"cell": {"a": 4.975, "c": 9.804}, "sites": [["Ag", "2a", 0, 0, 0], ["Ag", "4d", 0, 0.5, 0.25], ["V", "2b", 0, 0, 0.5], ["O", "8i", 0.2003, 0.2003, 0.3988]], "relaxed_in": "r²SCAN", "starting_structure": "a measured one from the Crystallography Open Database"}, "ground_state": {"method": "r²SCAN", "program": "dft", "energy_above_hull_meV_per_atom": 37, "magnetic_order": "none"}, "notes_on_the_results": {"notes": ["No reliable coefficients were found. A vibration at Γ is imaginary, at 35i cm⁻¹, so in r²SCAN the crystal would distort, unless zero-point motion or heat holds it. The response to a strain is given only at a minimum. That vibration's kinetic energy is 85% Ag. Moving the atoms along the vibration at 35i cm⁻¹ would lower the space group to Fmm2.", "The remaining notes are on the crystal's structure and ground state.", "The crystal lies 37 meV per atom above another structure of this formula, a measured one (COD 4001677) in space group C2/c."]}, "run_times": {"this_property": ["r²SCAN DFPT Γ-point phonons, permittivity and Born charges with their ground state (8 atoms, 200 k-points, further k-points of its own for the field's response): 40 s on 16 vCPUs (AMD EPYC).", "r²SCAN DFPT Γ-point phonons with their ground state (8 atoms, 800 k-points): 73 s on 16 vCPUs (AMD EPYC).", "Together these used 30 vCPU-minutes."]}}